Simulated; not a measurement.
{"formula": "Ta6NbCo6", "space_group": "R-3m", "property": "magnetic ground state among collinear orders", "method": {"name": "r²SCAN", "program": "dft", "known_error": "On metals of V to Ni other than oxides and halides in our tests, it told rightly whether a magnet has a net moment or is an antiferromagnet in 82 of 96, made strong magnets' net moments 14% too large on average, and gave moments to 13 of 22 that have no magnetic order. Its competing phases and elements may have used any of our builds. Put on one zero, their energies agreed within 0.13 meV per atom in nine of ten, but about one magnetic run in fifty ended in another state."}, "notes": ["The moments are spins alone, and a site's is that within a sphere whose radius is about 0.4 of its atom's shortest bond.", "A label such as Ta2 counts that element's sites, in the structure's order.", "The values with spin–orbit coupling rest on a further run, with no atom moved and the spins started along c. All the others leave it out.", "Moments that are too large can reverse the polarisation's sign, as they do in iron.", "r²SCAN puts the magnetic metals Cr, Fe and Co too low in energy beside many of their compounds, so one that has been made can seem unstable, most of all where that element is among its competing phases.", "In our tests r²SCAN made most magnetic metals' net moments too large, a few by over half. A weak moment can be several times too large, and even a large one may not be real."], "caution": "Some of these results are doubtful; see the notes after them.", "structure": {"cell": {"a": 4.94, "c": 26.16}, "sites": [["Ta", "6c", 0, 0, 0.1655], ["Ta", "6c", 0, 0, 0.3458], ["Ta", "6c", 0, 0, 0.4501], ["Nb", "3a", 0, 0, 0], ["Co", "18h", 0.1627, 0.8373, 0.745]], "relaxed_in": "r²SCAN", "starting_structure": "a calculated one from the Open Quantum Materials Database"}, "values": {"magnetic_order": "ferrimagnetic", "kind_of_order_is_decided_in_this_method": false, "net_moment_μB_per_formula_unit": 1.2, "magnetisation_T": 0.076, "site_moments_μB": {"Ta2": 0.03, "Nb": -0.03, "Co": [0.74, -0.82]}, "spin_polarisation_at_fermi_level_percent": -10, "with_spin_orbit": {"sizes_of_spin_moments_μB": {"Co": 0.76}, "net_spin_moment_μB_per_formula_unit": 1.37}, "without_it_on_the_same_k_points": {"sizes_of_spin_moments_μB": {"Co": 0.78}, "net_spin_moment_μB_per_formula_unit": 1.43}, "list_of_orders": [{"order": "the ground state's order (spins opposed in 2/3 of the Co–Co pairs at 2.41 Å, 2/3 at 2.52 Å, 2/3 at 4.34 Å and none at 4.59 Å)", "energy_meV_per_magnetic_atom": -2.8}, {"order": "spins opposed in 2/3 of the Co–Co pairs at 2.41 Å, 2/3 at 2.52 Å, 2/3 at 4.34 Å and 1/3 at 4.59 Å (0.4 to 0.6 μB on Co)", "energy_meV_per_magnetic_atom": -2.7}, {"order": "spins opposed in 2/3 of the Co–Co pairs at 2.41 Å, none at 2.52 Å, none at 4.34 Å and 2/3 at 4.59 Å (0.5 μB on Co)", "energy_meV_per_magnetic_atom": -1.5}, {"order": "spins opposed in 2/3 of the Co–Co pairs at 2.41 Å, 2/3 at 2.52 Å, 1/3 at 4.34 Å and all at 4.59 Å (0.5 μB on Co)", "energy_meV_per_magnetic_atom": -0.3}, {"order": "no moments", "energy_meV_per_magnetic_atom": 0}]}, "ground_state": {"method": "r²SCAN", "program": "dft", "energy_above_hull_meV_per_atom": 60}, "notes_on_the_results": {"notes": ["By their coarse meshes of k-points, the list's energies can be several meV off.", "The polarisation is averaged over about 0.1 eV, and is negative since it favours the minority spin.", "The magnetic order is undecided, since the lowest states are too close to rank with confidence. One of them has opposed spins and no net moment, and the values are for another. Spins are opposed in 2/3 of the Co–Co pairs at 2.41 Å and in 2/3 at 2.53 Å. DFT often gives a metal weak moments that the real one lacks, so this one's may not be real.", "This is the lowest state found from 13 collinear starts. The list's distances and energies, per Co, are from rougher runs with fewer k-points, on the structure relaxed from parallel spins. With the two compared states relaxed and with the full k-points, this state lies 5.0 meV per Co below the state without moments.", "In its magnetic order, a distortion strains the crystal by up to 0.7%, which is averaged out in the structure that is given."]}}